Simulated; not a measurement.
{"formula": "Y4Al3", "space_group": "P6/mmm", "property": "electric field gradients and quadrupole couplings", "method": {"name": "r²SCAN", "program": "dft", "known_error": "These runs use the DFT code's usual PAW data, as the ground state did."}, "notes": ["The gradients are for atoms at rest. Vzz is the tensor's principal value of largest size. A coupling is the size of eQVzz/h, for the isotope's tabulated quadrupole moment Q (Stone, IAEA, INDC(NDS)-0833, 2021). A site's number counts its element's sites in the structure's order."], "caution": "Some of these results are doubtful; see the notes after them.", "structure": {"cell": {"a": 5.743, "c": 5.996}, "sites": [["Y", "2c", "1/3", "2/3", 0], ["Y", "2e", 0, 0, 0.2648], ["Al", "3g", 0.5, 0, 0.5]], "relaxed_in": "r²SCAN", "starting_structure": "a calculated one from the Alexandria database"}, "values": {"sites": {"Y1": {"Vzz_1e21_V_per_m2": -3.84, "asymmetry": 0.29}, "Y2": {"Vzz_1e21_V_per_m2": 15.0, "asymmetry": 0.15}, "Al": {"Vzz_1e21_V_per_m2": 2.03, "asymmetry": 0.26, "Vzz_axis": "at right angles to c", "isotope": "27Al", "quadrupole_coupling_size_MHz": 7.2, "highest_NQR_line_MHz": 2.13}}}, "ground_state": {"method": "r²SCAN", "program": "dft", "energy_above_hull_meV_per_atom": 105, "magnetic_order": "antiferromagnetic", "kind_of_order_is_decided_in_this_method": false}, "notes_on_the_results": {"notes": ["By Löwdin's projections in the DFT code, Al's p orbital along the axis of Vzz holds 0.66 electrons, and the two across it 0.87 each on average. These counts move charge from anions to cations, so they compare only between sites with like neighbours, and to about 0.03 electron. In our tests such counts followed large changes of a gradient, but not always those of about 10%.", "At Y1 and Y2, a coarser mesh of k-points may change the gradient by up to a quarter, or by 0.04 × 10²¹ V/m² where it is small.", "The gradients are those of the magnetic state, whose order, uneven filling of the orbitals or slight distortion can give a site a gradient or an asymmetry that the structure's symmetry forbids. Where it makes a site's atoms differ, the largest is given. Vzz runs from +1.85 to +2.03 at Al. An NQR line leaves out the hyperfine field of that order, which would split it.", "The remaining notes are on the crystal's structure and ground state.", "The magnetic order is undecided, since the lowest states are too close to rank with confidence. DFT often gives a metal weak moments that the real one lacks, so this one's may not be real."]}, "run_times": {"this_property": ["r²SCAN single point with electric field gradients (14 atoms, 576 k-points, spin-polarised): 2.6 min on 16 vCPUs (Intel Xeon).", "r²SCAN single point with electric field gradients on a coarser k-mesh as a check (14 atoms, 288 k-points, spin-polarised): 1.8 min on 4 vCPUs (Intel Xeon).", "r²SCAN single point, 2 runs (14 atoms, 500 k-points, spin-polarised): 68 s to 2.2 min each on 16 vCPUs (Intel Xeon).", "Together these used 1.7 vCPU-hours."]}}